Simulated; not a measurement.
{"material": "amorphous B₀.₆Al₀.₄O₁.₅ on SiGe", "family": "amorphous insulators on silicon, germanium and other cubic channels", "design": {"channel": "SiGe", "host": "B", "guest": "Al", "share": 0.4, "nitrogen": 0}, "what": "one periodic stack of amorphous B₀.₆Al₀.₄O₁.₅ and SiGe(001), with two interfaces", "formula": "Al24B36Ge44O106Si44", "method": "A stack is periodic, with two abrupt interfaces on SiGe(001), and has no native oxide, interlayer, hydrogen or fixed charge. The insulator has just enough extra anions to take the electrons of the faces' cut bonds. The channel is an unstrained, ordered cell of eight atoms, and not a random alloy. The insulator was melted and quenched between the faces by the learned potential PET-MAD, with every mass set to 25 u, under restraints that keep the channel whole, its back bonds free of anions, the anions apart and the film unpolarised. Then r²SCAN relaxed it for up to about eight steps at one k-point, with the channel's inner planes held, and lined up the two sides by the potentials at their atoms. The insulator's edges are medians over 6 cells of the glass alone, which PET-MAD quenched and r²SCAN relaxed. They are from PBE0 with 1/ε∞ of exact exchange, in one snapshot of PET-MAD's zero-point and 300 K vibrations. The channel's edges are HSE06's at r²SCAN's lattice, with the valence edge raised as spin–orbit coupling raises r²SCAN's. The code is our DFT code, but for the channel's lattice and spin–orbit shift and the glass's ε∞, which are VASP's.", "check_against_measurements": {"summary": "This method failed its check, against internal photoemission from one group on 12 channels and photoemission from seven groups on silicon. Between channels, a change in the insulator's conduction edge over the channel's valence edge was 0.68 eV off (root mean square), where 0.5 was allowed and predicting no change gives 0.70. A change of insulator was 0.69 eV off for electrons, against 0.64, and 0.87 for holes, against 0.92. Without silica, both were about twice as far off as predicting no change. Against internal photoemission, the conduction edges of insulators other than silica lay 0.5 eV too low on silicon, on average, and 0.5 eV too high on germanium. Barriers for holes were 0.7 eV too high on average, and Al₂O₃'s and HfO₂'s on silicon 0.9 to 2.3 eV too high. Nine of the alloy channels weren't compared, SiGe among them. The channel's gap, which the barrier for electrons subtracts, is unchecked, as are the density, the permittivity and the bonds.", "properties": {}}, "caveats": ["The potential feels no long-range field, and it sets where the ions near the interface end up, and so the interface's dipole. Melting eight pairs again in r²SCAN moved their mean barriers by up to 0.7 eV, and the standard errors leave that out.", "A stack has a gap if r²SCAN gives it over 0.3 eV at its one k-point. The others are averaged in, and the mean is unsound if they are the majority.", "By our own rule, a cell is partly crystallised if its cations' strongest Bragg peak is over half a perfect crystal's. Glassy ones have 0.15 to 0.4 of it, and some lie between.", "The hybrid's gaps of these glasses can miss those of real films by about 2 eV either way. Silica's is 9.9 eV against a measured 8.9 (Afanas'ev and Stesmans, 2000)."], "this_stack": {"electron_barrier_ev": 4.031, "hole_barrier_ev": 3.908, "r2scan_gap_at_one_k_point_ev": 0.491}, "mean_of_all_stacks": {"electron_barrier_ev": 3.58, "hole_barrier_ev": 4.359, "percent_with_a_gap": 90.0}, "partly_crystallised": false, "strongest_bragg_peak_of_the_cations": 0.158, "mean_atom_of_the_channel_faces": {"bonds_to_insulator_anions": 1.875, "bonds_to_insulator_cations": 0.0, "bonds_along_the_face": 0.0, "share_with_under_four_bonds": 0.125}, "largest_force_left_ev_angstrom": 0.102, "quench_ps": 13.8, "structure_from_learned_potential": {"lattice_angstrom": [[11.106, 0.0, 0.0], [0.0, 11.106, 0.0], [0.0, 0.0, 34.021]], "sites_fractional": [["Si", 0.9796, 0.967, 0.4063], ["Ge", 0.2585, 0.2659, 0.4088], ["Si", 0.9902, 0.492, 0.3984], ["Ge", 0.2003, 0.7123, 0.411], ["Si", 0.5069, 0.0035, 0.4096], ["Ge", 0.7826, 0.2823, 0.4053], ["Si", 0.4809, 0.4666, 0.4138], ["Ge", 0.7667, 0.7665, 0.4014], ["Si", 0.13, 0.3766, 0.364], ["Ge", 0.3786, 0.1238, 0.3686], ["Si", 0.119, 0.8647, 0.3658], ["Ge", 0.38, 0.6245, 0.3741], ["Si", 0.6194, 0.3763, 0.3683], ["Ge", 0.8861, 0.1239, 0.3677], ["Si", 0.6178, 0.8793, 0.366], ["Ge", 0.8803, 0.6311, 0.3609], ["Si", 0.0052, 0.2488, 0.326], ["Ge", 0.2462, 0.9994, 0.3282], ["Si", 0.0065, 0.7513, 0.3227], ["Ge", 0.255, 0.5084, 0.3272], ["Si", 0.5033, 0.2478, 0.3272], ["Ge", 0.7476, 0.0052, 0.3271], ["Si", 0.4996, 0.7465, 0.3281], ["Ge", 0.7425, 0.4991, 0.3262], ["Si", 0.1223, 0.125, 0.2856], ["Ge", 0.3778, 0.375, 0.2856], ["Si", 0.1223, 0.625, 0.2856], ["Ge", 0.3778, 0.875, 0.2856], ["Si", 0.6223, 0.125, 0.2856], ["Ge", 0.8778, 0.375, 0.2856], ["Si", 0.6223, 0.625, 0.2856], ["Ge", 0.8778, 0.875, 0.2856], ["Si", 0.0027, 0.0, 0.2448], ["Ge", 0.2472, 0.25, 0.2448], ["Si", 0.0027, 0.5, 0.2448], ["Ge", 0.2472, 0.75, 0.2448], ["Si", 0.5027, 0.0, 0.2448], ["Ge", 0.7472, 0.25, 0.2448], ["Si", 0.5027, 0.5, 0.2448], ["Ge", 0.7472, 0.75, 0.2448], ["Si", 0.1223, 0.375, 0.204], ["Ge", 0.3778, 0.125, 0.204], ["Si", 0.1223, 0.875, 0.204], ["Ge", 0.3778, 0.625, 0.204], ["Si", 0.6223, 0.375, 0.204], ["Ge", 0.8778, 0.125, 0.204], ["Si", 0.6223, 0.875, 0.204], ["Ge", 0.8778, 0.625, 0.204], ["Si", 0.0027, 0.25, 0.1632], ["Ge", 0.2472, 0.0, 0.1632], ["Si", 0.0027, 0.75, 0.1632], ["Ge", 0.2472, 0.5, 0.1632], ["Si", 0.5027, 0.25, 0.1632], ["Ge", 0.7472, 0.0, 0.1632], ["Si", 0.5027, 0.75, 0.1632], ["Ge", 0.7472, 0.5, 0.1632], ["Si", 0.1223, 0.125, 0.1224], ["Ge", 0.3778, 0.375, 0.1224], ["Si", 0.1223, 0.625, 0.1224], ["Ge", 0.3778, 0.875, 0.1224], ["Si", 0.6223, 0.125, 0.1224], ["Ge", 0.8778, 0.375, 0.1224], ["Si", 0.6223, 0.625, 0.1224], ["Ge", 0.8778, 0.875, 0.1224], ["Si", 0.0096, 0.997, 0.0815], ["Ge", 0.249, 0.2506, 0.0812], ["Si", 0.0091, 0.4961, 0.0801], ["Ge", 0.2538, 0.7431, 0.0806], ["Si", 0.508, 0.9995, 0.082], ["Ge", 0.75, 0.2476, 0.0794], ["Si", 0.5103, 0.4975, 0.0813], ["Ge", 0.7525, 0.7424, 0.083], ["Si", 0.1356, 0.3798, 0.0372], ["Ge", 0.3926, 0.1337, 0.0427], ["Si", 0.1298, 0.8678, 0.0403], ["Ge", 0.3981, 0.6291, 0.0408], ["Si", 0.6252, 0.3747, 0.038], ["Ge", 0.8954, 0.1303, 0.0408], ["Si", 0.638, 0.8768, 0.0445], ["Ge", 0.8811, 0.6199, 0.0416], ["Si", 0.0454, 0.2229, 0.9997], ["Ge", 0.2564, 0.0114, 0.0042], ["Si", 0.9812, 0.7648, 0.0029], ["Ge", 0.2913, 0.4922, 0.9978], ["Si", 0.4855, 0.2711, 0.9975], ["Ge", 0.7854, 0.9801, 0.0041], ["Si", 0.5188, 0.7659, 0.0019], ["Ge", 0.7655, 0.4885, 0.9965], ["O", 0.272, 0.582, 0.7575], ["O", 0.499, 0.1716, 0.7949], ["O", 0.2602, 0.21, 0.8207], ["O", 0.7727, 0.5155, 0.4999], ["B", 0.0408, 0.689, 0.9261], ["Al", 0.3469, 0.0655, 0.5269], ["O", 0.962, 0.4549, 0.5259], ["B", 0.2306, 0.798, 0.8229], ["Al", 0.7672, 0.1789, 0.7936], ["O", 0.1833, 0.2233, 0.4503], ["O", 0.2747, 0.0032, 0.482], ["O", 0.0145, 0.2555, 0.954], ["O", 0.3889, 0.3705, 0.9827], ["O", 0.6832, 0.8083, 0.8271], ["B", 0.4094, 0.8956, 0.9437], ["Al", 0.169, 0.7758, 0.6525], ["B", 0.0556, 0.0944, 0.5588], ["O", 0.7103, 0.0524, 0.4886], ["O", 0.9625, 0.3367, 0.8264], ["O", 0.0958, 0.7822, 0.7427], ["B", 0.672, 0.6546, 0.9397], ["Al", 0.5529, 0.0333, 0.8044], ["B", 0.4286, 0.3854, 0.7243], ["B", 0.3125, 0.9103, 0.4573], ["Al", 0.0107, 0.0321, 0.7838], ["B", 0.8431, 0.494, 0.531], ["Al", 0.1352, 0.0964, 0.4768], ["B", 0.8245, 0.5824, 0.5976], ["Al", 0.6428, 0.0163, 0.5332], ["O", 0.3385, 0.8273, 0.8279], ["B", 0.1973, 0.2683, 0.898], ["Al", 0.951, 0.2592, 0.8691], ["O", 0.5907, 0.702, 0.9668], ["O", 0.8442, 0.8942, 0.8845], ["O", 0.0678, 0.5199, 0.5827], ["Al", 0.9284, 0.7143, 0.6336], ["O", 0.8562, 0.5657, 0.6349], ["Al", 0.617, 0.0875, 0.9355], ["O", 0.7991, 0.1356, 0.6345], ["O", 0.3605, 0.811, 0.744], ["O", 0.0294, 0.6879, 0.9661], ["O", 0.8256, 0.7659, 0.7576], ["O", 0.2504, 0.5185, 0.6228], ["B", 0.0057, 0.9703, 0.6212], ["O", 0.0286, 0.8494, 0.6283], ["O", 0.9131, 0.1555, 0.7734], ["B", 0.8697, 0.002, 0.8777], ["O", 0.5148, 0.9597, 0.8502], ["B", 0.5794, 0.6905, 0.6687], ["B", 0.9158, 0.3279, 0.9455], ["O", 0.1732, 0.8872, 0.6891], ["Al", 0.7856, 0.6938, 0.7129], ["B", 0.1118, 0.8973, 0.7226], ["O", 0.2696, 0.5733, 0.955], ["O", 0.8311, 0.7128, 0.5893], ["B", 0.502, 0.4023, 0.8698], ["O", 0.3791, 0.4387, 0.6944], ["B", 0.7331, 0.8669, 0.6598], ["O", 0.863, 0.3734, 0.9788], ["B", 0.3023, 0.0873, 0.9201], ["O", 0.9926, 0.5852, 0.7744], ["O", 0.1057, 0.0637, 0.822], ["O", 0.9846, 0.0456, 0.6522], ["B", 0.6037, 0.0092, 0.7043], ["Al", 0.7728, 0.8785, 0.7901], ["O", 0.7325, 0.5529, 0.9504], ["O", 0.9509, 0.6379, 0.9038], ["B", 0.9394, 0.5191, 0.7434], ["B", 0.6543, 0.2299, 0.868], ["O", 0.9013, 0.1064, 0.8686], ["O", 0.2805, 0.9633, 0.5612], ["O", 0.3765, 0.8026, 0.9198], ["Al", 0.7752, 0.758, 0.8668], ["O", 0.5094, 0.966, 0.9215], ["O", 0.7391, 0.0301, 0.9585], ["O", 0.5875, 0.6875, 0.5701], ["O", 0.0067, 0.0067, 0.5828], ["O", 0.6037, 0.1315, 0.7113], ["O", 0.8957, 0.3965, 0.4166], ["O", 0.1146, 0.208, 0.8729], ["O", 0.6888, 0.7069, 0.9047], ["B", 0.2773, 0.4762, 0.7736], ["Al", 0.3495, 0.5588, 0.6613], ["O", 0.0608, 0.5459, 0.8503], ["B", 0.456, 0.8805, 0.7436], ["B", 0.8985, 0.1321, 0.6584], ["O", 0.5531, 0.5026, 0.4515], ["O", 0.2721, 0.201, 0.5288], ["Al", 0.2455, 0.7155, 0.7312], ["O", 0.0541, 0.0195, 0.4412], ["Al", 0.6607, 0.5946, 0.4757], ["B", 0.7564, 0.0513, 0.6087], ["O", 0.3595, 0.3815, 0.7626], ["O", 0.834, 0.7881, 0.6724], ["O", 0.4947, 0.0506, 0.5278], ["O", 0.2002, 0.445, 0.8052], ["O", 0.7506, 0.2286, 0.4524], ["O", 0.8876, 0.8653, 0.9873], ["B", 0.4444, 0.5944, 0.8658], ["O", 0.4859, 0.6315, 0.654], ["O", 0.421, 0.3906, 0.8396], ["B", 0.2799, 0.8876, 0.5882], ["O", 0.6338, 0.785, 0.6448], ["O", 0.733, 0.6636, 0.4362], ["O", 0.254, 0.1965, 0.9252], ["O", 0.3075, 0.9994, 0.9492], ["O", 0.6585, 0.1237, 0.8877], ["Al", 0.2798, 0.682, 0.9194], ["O", 0.5379, 0.3297, 0.7269], ["O", 0.5012, 0.6592, 0.8393], ["O", 0.3719, 0.3741, 0.4222], ["O", 0.8859, 0.3384, 0.9076], ["O", 0.4204, 0.9235, 0.4373], ["Al", 0.2147, 0.4905, 0.857], ["O", 0.1542, 0.3742, 0.5398], ["O", 0.7576, 0.9258, 0.6204], ["O", 0.8003, 0.5031, 0.5689], ["O", 0.0762, 0.9991, 0.7396], ["O", 0.1379, 0.1131, 0.9938], ["O", 0.5032, 0.5111, 0.8887], ["B", 0.4607, 0.9938, 0.8843], ["B", 0.1819, 0.2582, 0.5483], ["B", 0.1383, 0.5544, 0.6141], ["O", 0.8693, 0.5607, 0.7158], ["O", 0.3167, 0.6056, 0.8723], ["O", 0.896, 0.683, 0.8396], ["Al", 0.8943, 0.2623, 0.7339], ["O", 0.7307, 0.2629, 0.7488], ["O", 0.1378, 0.7333, 0.9079], ["Al", 0.6882, 0.7903, 0.5929], ["Al", 0.5085, 0.8077, 0.826], ["O", 0.7016, 0.9534, 0.6892], ["B", 0.6207, 0.2399, 0.7286], ["O", 0.5372, 0.1926, 0.962], ["O", 0.5755, 0.314, 0.8821], ["B", 0.6884, 0.1228, 0.4587], ["O", 0.6031, 0.0949, 0.4287], ["O", 0.3569, 0.0589, 0.8846], ["O", 0.053, 0.0808, 0.5193], ["O", 0.7234, 0.2508, 0.8357], ["O", 0.9279, 0.9052, 0.8003], ["O", 0.6601, 0.861, 0.5447], ["B", 0.0597, 0.4471, 0.5505], ["O", 0.8727, 0.8763, 0.4189], ["O", 0.4998, 0.9461, 0.7129], ["O", 0.081, 0.647, 0.6359], ["O", 0.124, 0.7647, 0.8168], ["O", 0.257, 0.6711, 0.683], ["B", 0.6018, 0.7464, 0.5359], ["O", 0.2158, 0.3848, 0.8939], ["O", 0.6332, 0.6742, 0.7043], ["O", 0.9694, 0.3974, 0.75], ["O", 0.7086, 0.0295, 0.7924], ["B", 0.1647, 0.1571, 0.8361], ["Al", 0.3907, 0.2764, 0.8055], ["B", 0.9728, 0.6227, 0.8643], ["O", 0.4346, 0.874, 0.9838], ["O", 0.2761, 0.8113, 0.6151], ["Al", 0.9849, 0.7523, 0.7844], ["O", 0.9112, 0.2134, 0.6877], ["O", 0.2445, 0.811, 0.4513], ["O", 0.5833, 0.7085, 0.4993], ["Al", 0.0315, 0.4527, 0.8031], ["O", 0.5197, 0.8937, 0.7798], ["O", 0.111, 0.1939, 0.575], ["O", 0.7121, 0.0803, 0.5741]]}, "structure_after_r2scan": {"lattice_angstrom": [[11.106, 0.0, 0.0], [0.0, 11.106, 0.0], [0.0, 0.0, 34.021]], "sites_fractional": [["Si", 0.9877, 0.97, 0.4065], ["Ge", 0.2562, 0.27, 0.4095], ["Si", 0.9774, 0.4821, 0.3979], ["Ge", 0.19, 0.7097, 0.4175], ["Si", 0.5013, 0.0022, 0.4097], ["Ge", 0.7752, 0.2757, 0.4082], ["Si", 0.4743, 0.4743, 0.4112], ["Ge", 0.767, 0.7743, 0.4069], ["Si", 0.1274, 0.3769, 0.3647], ["Ge", 0.3746, 0.1253, 0.3698], ["Si", 0.1271, 0.8614, 0.3656], ["Ge", 0.3705, 0.6345, 0.372], ["Si", 0.6175, 0.3752, 0.3677], ["Ge", 0.884, 0.1236, 0.3669], ["Si", 0.6176, 0.8779, 0.368], ["Ge", 0.8744, 0.6348, 0.3645], ["Si", 0.0038, 0.2494, 0.3262], ["Ge", 0.2461, 0.9999, 0.328], ["Si", 0.0049, 0.7495, 0.3245], ["Ge", 0.2522, 0.5085, 0.3272], ["Si", 0.5007, 0.2463, 0.3276], ["Ge", 0.7459, 0.0021, 0.3276], ["Si", 0.5008, 0.7475, 0.3284], ["Ge", 0.7435, 0.4992, 0.327], ["Si", 0.1223, 0.125, 0.2856], ["Ge", 0.3778, 0.375, 0.2856], ["Si", 0.1223, 0.625, 0.2856], ["Ge", 0.3778, 0.875, 0.2856], ["Si", 0.6223, 0.125, 0.2856], ["Ge", 0.8778, 0.375, 0.2856], ["Si", 0.6223, 0.625, 0.2856], ["Ge", 0.8778, 0.875, 0.2856], ["Si", 0.0027, 0.0, 0.2448], ["Ge", 0.2472, 0.25, 0.2448], ["Si", 0.0027, 0.5, 0.2448], ["Ge", 0.2472, 0.75, 0.2448], ["Si", 0.5027, 0.0, 0.2448], ["Ge", 0.7472, 0.25, 0.2448], ["Si", 0.5027, 0.5, 0.2448], ["Ge", 0.7472, 0.75, 0.2448], ["Si", 0.1223, 0.375, 0.204], ["Ge", 0.3778, 0.125, 0.204], ["Si", 0.1223, 0.875, 0.204], ["Ge", 0.3778, 0.625, 0.204], ["Si", 0.6223, 0.375, 0.204], ["Ge", 0.8778, 0.125, 0.204], ["Si", 0.6223, 0.875, 0.204], ["Ge", 0.8778, 0.625, 0.204], ["Si", 0.0027, 0.25, 0.1632], ["Ge", 0.2472, 0.0, 0.1632], ["Si", 0.0027, 0.75, 0.1632], ["Ge", 0.2472, 0.5, 0.1632], ["Si", 0.5027, 0.25, 0.1632], ["Ge", 0.7472, 0.0, 0.1632], ["Si", 0.5027, 0.75, 0.1632], ["Ge", 0.7472, 0.5, 0.1632], ["Si", 0.1223, 0.125, 0.1224], ["Ge", 0.3778, 0.375, 0.1224], ["Si", 0.1223, 0.625, 0.1224], ["Ge", 0.3778, 0.875, 0.1224], ["Si", 0.6223, 0.125, 0.1224], ["Ge", 0.8778, 0.375, 0.1224], ["Si", 0.6223, 0.625, 0.1224], ["Ge", 0.8778, 0.875, 0.1224], ["Si", 0.0041, 0.9999, 0.0815], ["Ge", 0.2447, 0.2534, 0.0818], ["Si", 0.0028, 0.4997, 0.0806], ["Ge", 0.2489, 0.7462, 0.0814], ["Si", 0.5036, 0.0021, 0.0825], ["Ge", 0.7453, 0.2509, 0.0803], ["Si", 0.5048, 0.5008, 0.0818], ["Ge", 0.7476, 0.7465, 0.0836], ["Si", 0.1261, 0.3806, 0.0381], ["Ge", 0.3836, 0.1324, 0.043], ["Si", 0.1201, 0.8657, 0.0406], ["Ge", 0.3873, 0.6294, 0.0412], ["Si", 0.6151, 0.3737, 0.0389], ["Ge", 0.8835, 0.1309, 0.0408], ["Si", 0.6289, 0.8772, 0.0446], ["Ge", 0.8703, 0.6208, 0.0418], ["Si", 0.0337, 0.2255, 0.0017], ["Ge", 0.2418, 0.0124, 0.0068], ["Si", 0.9675, 0.7675, 0.0038], ["Ge", 0.2771, 0.4918, 0.9993], ["Si", 0.4727, 0.2721, 0.9988], ["Ge", 0.7712, 0.9823, 0.004], ["Si", 0.5057, 0.7669, 0.0035], ["Ge", 0.7503, 0.4886, 0.9978], ["O", 0.2158, 0.573, 0.7557], ["O", 0.4605, 0.168, 0.795], ["O", 0.2243, 0.2044, 0.8218], ["O", 0.7347, 0.5176, 0.5032], ["B", 0.0133, 0.6912, 0.9266], ["Al", 0.3342, 0.0759, 0.528], ["O", 0.9166, 0.4371, 0.5288], ["B", 0.1842, 0.7958, 0.8245], ["Al", 0.7159, 0.1692, 0.7911], ["O", 0.1812, 0.233, 0.4517], ["O", 0.2745, 0.0076, 0.4832], ["O", 0.999, 0.2551, 0.9559], ["O", 0.3769, 0.3721, 0.9841], ["O", 0.6354, 0.8, 0.8265], ["B", 0.3882, 0.8924, 0.9451], ["Al", 0.1199, 0.7732, 0.6517], ["B", 0.0262, 0.0747, 0.5544], ["O", 0.693, 0.043, 0.4907], ["O", 0.9367, 0.3265, 0.8296], ["O", 0.0409, 0.7734, 0.742], ["B", 0.6463, 0.6445, 0.9403], ["Al", 0.5049, 0.0262, 0.8037], ["B", 0.3805, 0.3806, 0.7246], ["B", 0.3089, 0.9131, 0.4587], ["Al", 0.962, 0.0278, 0.7842], ["B", 0.8013, 0.4863, 0.534], ["Al", 0.1356, 0.1038, 0.4787], ["B", 0.7754, 0.5782, 0.6], ["Al", 0.6183, 0.0242, 0.5351], ["O", 0.2906, 0.8249, 0.8327], ["B", 0.1635, 0.2605, 0.8995], ["Al", 0.9219, 0.2476, 0.8715], ["O", 0.5758, 0.698, 0.9692], ["O", 0.7898, 0.8896, 0.8849], ["O", 0.0172, 0.5111, 0.5848], ["Al", 0.8776, 0.7131, 0.6351], ["O", 0.8052, 0.5649, 0.6378], ["Al", 0.5935, 0.0837, 0.9362], ["O", 0.752, 0.1246, 0.6416], ["O", 0.3006, 0.8044, 0.7476], ["O", 0.0052, 0.6858, 0.9667], ["O", 0.7778, 0.757, 0.7587], ["O", 0.199, 0.511, 0.6244], ["B", 0.9691, 0.9651, 0.6177], ["O", 0.9757, 0.8468, 0.6305], ["O", 0.8643, 0.151, 0.7737], ["B", 0.8245, 0.9959, 0.8802], ["O", 0.4762, 0.9533, 0.8504], ["B", 0.5303, 0.6825, 0.6696], ["B", 0.8973, 0.3241, 0.9477], ["O", 0.1229, 0.8806, 0.6896], ["Al", 0.7357, 0.6848, 0.7142], ["B", 0.0584, 0.8895, 0.7225], ["O", 0.2463, 0.5717, 0.9567], ["O", 0.7792, 0.709, 0.5912], ["B", 0.474, 0.4, 0.8703], ["O", 0.3285, 0.4343, 0.6952], ["B", 0.681, 0.861, 0.6623], ["O", 0.8503, 0.374, 0.9812], ["B", 0.2778, 0.0871, 0.9225], ["O", 0.9432, 0.5778, 0.7766], ["O", 0.0624, 0.0645, 0.8204], ["O", 0.9527, 0.0555, 0.6443], ["B", 0.544, 0.9983, 0.7053], ["Al", 0.7259, 0.8715, 0.7901], ["O", 0.7103, 0.5449, 0.951], ["O", 0.9197, 0.646, 0.9048], ["B", 0.8887, 0.511, 0.746], ["B", 0.6217, 0.2274, 0.8677], ["O", 0.866, 0.0985, 0.8737], ["O", 0.2874, 0.968, 0.564], ["O", 0.3501, 0.7988, 0.9224], ["Al", 0.728, 0.7527, 0.866], ["O", 0.4849, 0.9625, 0.9221], ["O", 0.719, 0.0286, 0.9583], ["O", 0.5375, 0.6891, 0.5701], ["O", 0.9868, 0.9821, 0.5784], ["O", 0.5387, 0.1204, 0.7126], ["O", 0.8852, 0.3924, 0.4191], ["O", 0.0841, 0.1924, 0.8753], ["O", 0.651, 0.6906, 0.904], ["B", 0.2305, 0.4714, 0.7739], ["Al", 0.3007, 0.5531, 0.6616], ["O", 0.018, 0.5445, 0.8514], ["B", 0.3973, 0.8721, 0.7448], ["B", 0.8641, 0.1299, 0.6583], ["O", 0.5497, 0.5268, 0.4458], ["O", 0.2283, 0.1925, 0.5264], ["Al", 0.191, 0.7086, 0.7305], ["O", 0.0703, 0.0279, 0.4382], ["Al", 0.6413, 0.6124, 0.4773], ["B", 0.7172, 0.046, 0.6125], ["O", 0.3163, 0.3792, 0.7637], ["O", 0.7831, 0.784, 0.6748], ["O", 0.4818, 0.0923, 0.5297], ["O", 0.159, 0.4425, 0.807], ["O", 0.7489, 0.2176, 0.455], ["O", 0.8773, 0.8705, 0.988], ["B", 0.4027, 0.5861, 0.8645], ["O", 0.4383, 0.6227, 0.6543], ["O", 0.3932, 0.3811, 0.8406], ["B", 0.2528, 0.8914, 0.5883], ["O", 0.5833, 0.7787, 0.6464], ["O", 0.7404, 0.6969, 0.4486], ["O", 0.2272, 0.1959, 0.927], ["O", 0.2867, 0.9992, 0.9515], ["O", 0.6208, 0.121, 0.8876], ["Al", 0.2522, 0.6793, 0.9206], ["O", 0.4892, 0.3237, 0.7263], ["O", 0.4521, 0.6503, 0.8361], ["O", 0.3703, 0.3794, 0.4221], ["O", 0.8602, 0.3281, 0.9104], ["O", 0.4155, 0.9223, 0.438], ["Al", 0.1688, 0.487, 0.8589], ["O", 0.1138, 0.3673, 0.5428], ["O", 0.7062, 0.9214, 0.6234], ["O", 0.7581, 0.4956, 0.572], ["O", 0.0221, 0.9906, 0.7397], ["O", 0.1258, 0.1155, 0.9964], ["O", 0.4675, 0.5104, 0.8883], ["B", 0.4323, 0.992, 0.8854], ["B", 0.1384, 0.2494, 0.5478], ["B", 0.0875, 0.5487, 0.6157], ["O", 0.8177, 0.5514, 0.7185], ["O", 0.2768, 0.5971, 0.8734], ["O", 0.8534, 0.681, 0.8406], ["Al", 0.8488, 0.2551, 0.7334], ["O", 0.6816, 0.2486, 0.7455], ["O", 0.1113, 0.7337, 0.9087], ["Al", 0.6372, 0.7888, 0.5945], ["Al", 0.4598, 0.8012, 0.8262], ["O", 0.645, 0.9444, 0.6921], ["B", 0.5675, 0.23, 0.7273], ["O", 0.52, 0.1911, 0.9633], ["O", 0.5559, 0.3201, 0.8833], ["B", 0.6789, 0.1153, 0.4607], ["O", 0.5952, 0.0946, 0.4299], ["O", 0.3307, 0.0597, 0.8869], ["O", 0.0326, 0.061, 0.5152], ["O", 0.6869, 0.2413, 0.8343], ["O", 0.8799, 0.9005, 0.8012], ["O", 0.6054, 0.8685, 0.5481], ["B", 0.0146, 0.4361, 0.553], ["O", 0.8781, 0.8851, 0.4197], ["O", 0.4405, 0.9327, 0.7131], ["O", 0.0307, 0.6437, 0.6367], ["O", 0.0785, 0.7634, 0.8164], ["O", 0.2118, 0.6706, 0.6819], ["B", 0.5548, 0.7517, 0.5366], ["O", 0.1709, 0.3784, 0.8946], ["O", 0.5829, 0.6664, 0.7055], ["O", 0.9189, 0.3897, 0.7527], ["O", 0.6593, 0.0197, 0.7906], ["B", 0.1273, 0.1514, 0.8363], ["Al", 0.3528, 0.2733, 0.8061], ["B", 0.9332, 0.6243, 0.8654], ["O", 0.42, 0.8733, 0.985], ["O", 0.2213, 0.8154, 0.6133], ["Al", 0.936, 0.7461, 0.785], ["O", 0.8856, 0.2065, 0.6885], ["O", 0.2393, 0.8139, 0.4553], ["O", 0.546, 0.7165, 0.4994], ["Al", 0.9891, 0.4463, 0.8045], ["O", 0.4639, 0.888, 0.7804], ["O", 0.0674, 0.1794, 0.572], ["O", 0.6945, 0.0786, 0.5762]]}, "definitions": "The barrier for holes is the channel's valence edge less the insulator's, and that for electrons is the insulator's conduction edge less the channel's. By our own rule, the glass's valence edge passes over one filled level for every 20 anions, which in oxides usually puts it 0.2 to 0.7 eV under the highest, and with nitrogen can put it further. Its conduction edge passes over up to as many empty levels that are spread over fewer than ten atoms.", "run_times": ["r²SCAN and HSE06 on the channel's crystal in our DFT code (8 atoms): 40 s on 16 vCPUs (AMD EPYC).", "melt, quench and vibrations of the glass with PET-MAD, 6 runs (125 atoms): 2,730 to 4,845 s each on 4 vCPUs (AMD EPYC).", "r²SCAN relaxation of the glass in our DFT code, 6 runs (125 atoms): 120 to 436 s each on 16 vCPUs (AMD EPYC, Intel Xeon).", "levels of the glass in our DFT code, once with HSE06 and twice with dielectric-dependent PBE0, 6 runs (125 atoms): 251 to 324 s each on 16 vCPUs (AMD EPYC, Intel Xeon).", "melt and quench of the insulator on the channel with PET-MAD, 10 runs (254 atoms): 1,006 to 1,495 s each on 16 vCPUs (AMD EPYC).", "r²SCAN relaxation of the stack in our DFT code, 10 runs (254 atoms): 217 to 470 s each on 16 vCPUs (AMD EPYC, Intel Xeon)."]}